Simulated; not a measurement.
{"formula": "BaCoSb2", "space_group": "Cmcm", "property": "magnetic ordering temperature, exchange couplings and magnons", "method": {"name": "r²SCAN linear response, with a classical Monte Carlo", "program": "The DFT code and UppASD 6.0.2"}, "notes": ["The spins are turned slightly, with all the electrons free to relax, and the energy is mapped on E = −Σ J e·e over pairs of unit vectors, so a positive J favours parallel spins.", "The response is on a k-mesh of 240 points, with 172 empty bands and a smearing of 0.1 eV.", "The model leaves out anisotropy, which can hold a collinear order against a small gain.", "The Curie–Weiss temperature is much rougher than an ordering temperature, and can have the wrong sign where couplings compete.", "A coupling's neighbours are the number of such pairs that an atom of its first site has, on average.", "The values leave out spin–orbit coupling.", "The remaining notes are on the crystal's structure and ground state.", "r²SCAN puts the magnetic metals Cr, Fe and Co too low in energy beside many of their compounds, so one that has been made can seem unstable, most of all where that element is among its competing phases.", "r²SCAN+rVV10 can give a metal moments that are too large, or that the real one lacks, and can choose the wrong order."], "caution": "Some of these results are doubtful; see the notes after them.", "structure": {"cell": {"a": 4.806, "b": 18.06, "c": 4.795}, "sites": [["Ba", "4c", 0, 0.1057, 0.25], ["Co", "4c", 0, 0.3113, 0.25], ["Sb", "4c", 0, 0.4494, 0.25], ["Sb", "4c", 0, 0.7498, 0.25]], "relaxed_in": "r²SCAN+rVV10", "starting_structure": "a calculated one from the Open Quantum Materials Database"}, "values": {"neel_temperature_K": null, "mean_field_temperature_K": null, "curie_weiss_temperature_K": -341, "model_keeps_the_order": false, "magnon_bandwidth_meV": null, "mean_spins_with_what_they_induce_μB": {"Co": 1.0}, "chief_couplings": [{"pair": "Co–Co", "distance_Å": 4.05, "neighbours": 4, "spins": "half opposed", "J_meV": {"from": -7.8, "to": -4.9}}, {"pair": "Co–Co", "distance_Å": 4.8, "neighbours": 4, "spins": "opposed", "J_meV": -19.0}, {"pair": "Co–Co", "distance_Å": 6.79, "neighbours": 2, "spins": "parallel", "J_meV": -2.1}, {"pair": "Co–Co", "distance_Å": 6.79, "neighbours": 2, "spins": "parallel", "J_meV": 0.1}, {"pair": "Co–Co", "distance_Å": 7.23, "neighbours": 2, "spins": "half opposed", "J_meV": 8.4}, {"pair": "Co–Co", "distance_Å": 7.91, "neighbours": 8, "spins": "half opposed", "J_meV": {"from": -3.6, "to": -0.5}}, {"pair": "Co–Co", "distance_Å": 9.91, "neighbours": 2, "spins": "half opposed", "J_meV": 2.7}]}, "ground_state": {"method": "r²SCAN+rVV10", "program": "dft", "energy_above_hull_meV_per_atom": 110, "magnetic_order": "antiferromagnetic"}, "notes_on_the_results": {"notes": ["With all its spins parallel, the crystal lies 38 meV per spin above this order in r²SCAN+rVV10, which is far less than in the model. So its spins don't follow the model, and none of these values can be relied on.", "In this calculation it is a metal.", "All of one atom's couplings add up to: Co +78.0 meV. In such a sum each counts as positive where it favours this order. The model fades them out between 7 and 14 Å, and each sum is of the faded ones, though the chief couplings are given whole. Pairs that the crystal's symmetry relates have different couplings in this order, which no Heisenberg model on a rigid lattice would give. One cause may be that the order strains the cell, so that the pairs' lengths differ from those listed by up to 0.05 Å. The couplings are therefore averaged for all but the magnons, and then add up to: Co +71.7 meV. In the model, parallel spins lie 80 meV per spin above this order, with the structure held.", "Cooled in UppASD, the model ends in a spiral or canted state, 0.22 meV per spin below this order. That gain is 0.6% of the cooled state's energy. In that state the Co–Co pairs at 4.05 Å that are opposed in this order have a mean cosine of +1.00, and the Co–Co pairs at 4.05 Å that are parallel in this order have a mean cosine of −0.99.", "In a classical Monte Carlo (UppASD) the cooled state orders at 102 K, against 278 K in mean field. Since that state isn't the collinear order that was calculated, neither of its temperatures is given as a value. Couplings from small turns may not hold so far from the calculated order, so they suggest only that turning some spins would lower it. In one direction its order has next to no stiffness, since its layers or chains are hardly coupled or since couplings cancel, and a lone layer or chain of such spins never quite orders. So the Monte Carlo's figure is only an estimate: the temperature at which the order spreads across the finite sample that was simulated, or across one of its layers. Whether and where the real crystal orders would depend on its anisotropy and on quantum fluctuations, which are left out.", "The remaining notes are on the crystal's structure and ground state.", "In its magnetic order, a distortion strains the crystal by up to 0.5% and shifts atoms by up to 0.02 Å, which is averaged out in the structure that is given."]}, "run_times": {"this_property": ["r²SCAN single point (16 atoms, 40 k-points, spin-polarised, light settings): 14 s on 16 vCPUs (AMD EPYC).", "r²SCAN single point with exchange couplings (16 atoms, 240 k-points, spin-polarised): 64 min on 32 vCPUs (AMD EPYC).", "UppASD, classical Heisenberg Monte Carlo temperature scan with the model's ground state and spin waves (4 spins and 220 couplings per cell, supercells of some thousands of spins): 6.5 min on 16 vCPUs (AMD EPYC).", "Together these used 36 vCPU-hours."]}}